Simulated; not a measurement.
{"formula": "Ni3Zn2", "space_group": "R-3m", "property": "Bader charges", "method": {"name": "r²SCAN, with Bader's analysis of the density", "program": "our DFT code", "known_error": "In our tests on over 100 crystals, our DFT code's and VASP's mean charges of an element differed by 0.01 e in the median, and by about 0.3 e at most, in perchlorates, where our DFT code's match a calculation with all the electrons."}, "notes": ["A Bader charge is not an oxidation state: in a salt it's usually smaller, and in an alloy it also counts how the atoms share the space.", "Our own script averages the atoms' charges, and gives any maximum of the density on a bond between two like atoms of a non-metal or metalloid to those atoms.", "Electrons between the atoms, as in an electride, count as an atom's unless the density has a maximum there."], "values": {"mean_charges_e": {"Ni": -0.16, "Zn": 0.25}, "mean_basin_volumes_Å3": {"Ni": 11.6, "Zn": 10.9}}, "structure": {"cell": {"a": 3.992, "c": 12.348}, "sites": [["Ni", "3a", 0, 0, 0], ["Ni", "6c", 0, 0, 0.2008], ["Zn", "6c", 0, 0, 0.4004]], "relaxed_in": "r²SCAN", "starting_structure": "a calculated one from the Alexandria database"}, "ground_state": {"method": "r²SCAN", "program": "our DFT code", "energy_above_hull_meV_per_atom": 87, "magnetic_order": "none"}, "run_times": {"this_property": ["Our DFT code, r²SCAN single point with Bader charges (5 atoms, 1,600 k-points): 14 s on 4 vCPUs (AMD EPYC)."]}}